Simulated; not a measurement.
{"material": "amorphous Ge₁₇S₅₀Te₃₃", "nominal_atomic_percent": {"Ge": 17.0, "S": 50.0, "Te": 33.0}, "how_its_cells_were_made": "A learned potential (a NEP) cooled 6 melts of about 100 atoms (starting temperature 1200 K) at 0.7 K/ps, under 0.3 GPa, and another, PET-MAD, annealed them. VASP, in r²SCAN+rVV10 without spin, then relaxed each glass's atoms and volume at 0 K. The melts were cooled under a load, which was chosen to bring six trial glasses near their measured densities. So fast a quench leaves more disorder than a real glass has, and the composition may really crystallise or unmix.", "cells": 6, "density": {"method": "The volume that VASP's r²SCAN+rVV10 gave after the learned potential's quench.", "known_error": "It was about 4% under the measured density in 32 chalcogenide glasses and films.", "g_per_cm3": 3.85}, "thermal_conductivity": {"method": "Calculated by the harmonic theory of Allen and Feldman, in r²SCAN+rVV10 without spin, by our plane-wave PAW DFT code. That relaxed each cell's atoms again at its volume, to 0.003 eV/Å, and found its force constants by perturbation theory, at 300 eV and Γ. They were interpolated to 4×4×4 wavevectors, with the long-ranged forces of the Born charges. Those forces are left out in cells 1, 2, 3 and 5, where the filled and empty levels at that k-point, which may be a defect's, lie within 0.5 eV, and the levels there are smeared by 0.05 eV. A mode's diffusivity sums its couplings to the others by the heat flux, and we gave that sum's delta function a Gaussian's standard deviation of 0.46 to 0.47 meV, which is four spacings of the lower half of the modes. The modes have Bose–Einstein statistics, and the structure is frozen at every temperature. Anharmonicity, the long free paths of sound waves, any electrons' heat and a film's interfaces are left out.", "known_error": "It usually reads low, and it failed its check on changes. For about 35 chalcogenide glasses and films at room temperature, it gave a median of about 0.75 of the measured value, and 0.6 to 1.15 for eight in ten. Most bulk selenides read about 0.7, as did Ge₂Sb₂Te₅, the best-measured film, while one laboratory's films and two Te-rich glasses mostly read high. It followed the changes among bulk Ge–Ga–Se glasses, but among like tellurides it did worse than assuming none. Other temperatures are unchecked, and many such glasses soften or crystallise below 600 K.", "numerical_tests": "In tests on about ten chalcogenide cells, another k-point moved the value at 300 K by up to 4%, and the recommended 500 eV by about 1% at most. Leaving out the Born charges' forces lowered it by 2 to 6%. VASP's force constants, with our own sum, gave 7% more in one cell. Twice the atoms moved GeSe₂'s by −1 ± 3%.", "at_300_k_w_per_m_k": 0.142, "its_standard_error_over_the_cells": 0.002, "by_cell_at_300_k_w_per_m_k": {"1": 0.146, "2": 0.142, "3": 0.144, "4": 0.145, "5": 0.131, "6": 0.145}, "thermal_diffusivity_at_300_k_mm2_per_s": 0.114, "by_temperature_w_per_m_k": {"100 K": 0.125, "150 K": 0.134, "200 K": 0.138, "250 K": 0.141, "300 K": 0.142, "400 K": 0.144, "500 K": 0.144, "600 K": 0.145}}, "minimum_thermal_conductivity": {"method": "Cahill and Pohl's formula, for comparison, with the speeds of sound from Voigt's averages of VASP's r²SCAN+rVV10 elastic constants. For those a learned potential proposed how the ions follow a strain.", "known_error": "It reads high. For about 35 chalcogenides, the value at 300 K was a median 1.3 times the measured one, and 1.1 to 2.1 for eight in ten. Such cells' Young's moduli average about 14% under the measured ones, so the speeds are probably a little low.", "longitudinal_and_transverse_speeds_km_per_s": [2.35, 1.29], "at_300_k_w_per_m_k": 0.28, "at_high_temperature_w_per_m_k": 0.28}, "thermodynamics": {"method": "Our harmonic sums over the same r²SCAN+rVV10 modes of our DFT code, at constant volume.", "known_error": "They weren't checked against measurements. They leave out anharmonicity, expansion, the glass transition and the configurational entropy.", "heat_capacity_j_per_g_k": {"100 K": 0.218, "150 K": 0.267, "200 K": 0.296, "250 K": 0.313, "300 K": 0.324, "400 K": 0.336, "500 K": 0.342, "600 K": 0.346}, "vibrational_entropy_at_300_k_j_per_k_and_mole_of_atoms": 37.9, "zero_point_energy_mev_per_atom": 33.6}, "vibrations": {"method": "Our sums over the same harmonic r²SCAN+rVV10 modes and Allen–Feldman diffusivities of our DFT code, with the cells pooled. A participation ratio is 1 where all atoms share a mode's energy equally.", "known_error": "They weren't checked against measurements. In four cells of various glasses, VASP's wavenumbers agreed within about 5 cm⁻¹ (root mean square). So small a cell describes the lowest band poorly, and overstates a localised mode's participation ratio.", "columns": ["per cent of the modes", "their mean diffusivity in mm²/s", "per cent of the conductivity at 300 K", "their mean participation ratio at Γ", "per cent of the infrared intensity at Γ, by the Born charges of cells 4 and 6"], "by_wavenumber_per_cm": {"0 to 50": [15.9, 0.297, 45.2, 0.32, 2.9], "50 to 100": [20.7, 0.156, 30.6, 0.35, 8.3], "100 to 150": [16.7, 0.085, 13.2, 0.29, 7.8], "150 to 200": [12.7, 0.042, 4.9, 0.18, 7.0], "200 to 250": [3.4, 0.017, 0.5, 0.09, 5.0], "250 to 300": [2.6, 0.007, 0.2, 0.03, 8.7], "300 to 350": [10.6, 0.021, 1.7, 0.08, 17.0], "350 to 400": [11.1, 0.036, 2.9, 0.14, 33.8], "400 to 450": [5.6, 0.021, 0.8, 0.11, 9.4], "450 to 500": [0.5, 0.0, 0.0, 0.02, 0.1], "500 to 550": [0.2, 0.0, 0.0, 0.02, 0.0]}}, "run_times": ["r²SCAN+rVV10 relaxation, perturbation theory and Allen–Feldman sums in our DFT code, 4 runs (100 atoms): 649 to 891 s each on 16 vCPUs (AMD EPYC).", "r²SCAN+rVV10 relaxation, perturbation theory with a field and Allen–Feldman sums in our DFT code, 2 runs (100 atoms): 739 to 798 s each on 16 vCPUs (AMD EPYC)."]}